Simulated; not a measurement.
{"material": "I4/mmm Pt₂Si(101) on P6₃/mmc AuSn(10-10)", "family": "joints between two conductors", "design": {"substrate": "AuSn", "film": "Pt2Si", "fit": 1}, "method": "One abrupt interface between two stoichiometric slabs in vacuum, at 0 K, with the film strained to the substrate. Indices are on the axes of each space group's standard setting. Each crystal was relaxed beforehand in r²SCAN+rVV10 in VASP. The learned potential PET-MAD ranked its faces and endings, and with D3 chose the arrangement, and but for magnetic metals and some other magnets set the film's thinning and inner displacements and each slab's far face, which DFT holds as they are. r²SCAN+rVV10 in our DFT code (PAW, 480 eV, dipole correction) relaxed up to 6 Å on each side of the interface, and the same atoms of each slab alone, for up to three pairs of endings. The values are those of the pair with the highest work of separation less the cost of its two cuts, which is the potential's less what the bare slabs gain in DFT.", "check_against_measurements": {"summary": "The works were compared with published values for 30 pairs. The 6 pairs of solid elements, whose values rest on estimated surface energies, were 0.27 J/m² off (root mean square), but the 24 of a metal on a carbide, nitride or boride, mostly measured as liquid drops and then raised by 28% (the median by which the solid metals' calculated surface energies exceed their liquids' measured surface tensions), were 1.3 J/m² too high on average, and their differences hardly beat predicting none (1.15 against 1.26 J/m²). The work functions of 41 faces, nearly all of elements, were 0.31 eV off, and 0.11 eV too low on average. Works between other compounds, and the distance, are unchecked. About a fifth of the library was added after this comparison: most of its magnets, ordered alloys and semimetals, every crystal of over 24 atoms, and those with Pr, Nd or a noble gas.", "properties": {"work of separation": {"bar": "missed, with an error in a change of 1.18 J/m², against a bar of 0.45 and 1.44 for predicting no change", "least_change_taken_as_resolved": "1.45 J/m²"}, "contact potential": {"bar": "missed, with an error in a change of 0.41 eV, against a bar of 0.30 and 0.82 for predicting no change", "least_change_taken_as_resolved": "0.45 eV"}}}, "warnings": ["Nothing tests how far the two crystals would react in time, or whether this interface could be grown. Other faces, endings or oxygen contents can give very different values."], "caution": "Some of these results are doubtful; see the notes after them.", "substrate": {"formula": "AuSn", "space_group": "P6_3/mmc", "lattice_lengths_A": [4.334, 4.334, 5.586], "face": "(10-10)", "cells_in_the_ending": 1, "outer_planes_before_relaxing": "Sn, Au₂ at 1.3 Å, Sn at 2.5 Å", "on_the_relaxed_bare_face": "each element's outermost atom lies at a depth of 0.0 Å for Sn and 1.2 Å for Au", "bare_work_function_eV": 4.35}, "film": {"formula": "Pt2Si", "space_group": "I4/mmm", "lattice_lengths_A": [3.938, 3.938, 5.954], "face": "(101)", "cells_in_the_ending": 1, "outer_planes_before_relaxing": "Pt, Si at 0.8 Å, Pt at 1.6 Å", "on_the_relaxed_bare_face": "each element's outermost atom lies at a depth of 0.0 Å for Pt and 0.5 Å for Si", "note": "The lattice lengths are the unstrained crystal's, and the bare levels the strained film's.", "bare_work_function_eV": 4.96}, "fit": "7 cells of Pt₂Si(101) on 4 of AuSn(10-10), with [10-1] along [1-21-3], in 96.8 Å² and 148 atoms; the film is strained by −0.6% and −1.0% in the plane and +1.0% along its normal", "values": {"work_of_separation_J_per_m2": 1.76, "shortest_distance_across_A": 2.55, "contact_potential_eV": 0.61}, "standard_errors": {}, "definitions": {"work_of_separation_J_per_m2": "The energy to part the interface into two relaxed slabs, with the film still strained.", "shortest_distance_across_A": "The shortest distance between an atom of the substrate and one of the film.", "contact_potential_eV": "The film's work function less the substrate's, on the bare faces that join."}, "search": ["the learned potential PET-MAD, with D3's dispersion, relaxed 32 placings, and has a work of separation of 1.98 J/m² for this one", "AuSn ends, before relaxing and in one cell of its face, in Sn, Au₂ at 1.3 Å, Sn at 2.5 Å", "Pt₂Si ends, before relaxing and in one cell of its face, in Pt, Si at 0.8 Å, Pt at 1.6 Å"], "other_endings": [], "bonding": "shortest distance across 2.55 Å (Pt–Sn, the film's atom first); contacts within 1.17 times their covalent radii and 0.7 Å of both atoms' shortest: Pt–Sn 9.3 per nm² at 2.55–2.94 Å, Pt–Au 9.3 per nm² at 2.75–3.17 Å, Si–Sn 1.0 per nm² at 2.80 Å", "structure": {"cell_A": [[4.334, 5.586, 0.0], [-8.669, 11.171, 0.0], [0.0, 0.0, 40.32]], "symbols": "Sn Au Au Sn Sn Au Au Sn Sn Au Au Sn Sn Au Au Sn Sn Au Au Sn Sn Au Au Sn Sn Au Au Sn Sn Au Au Sn Sn Au Au Sn Sn Au Au Sn Sn Au Au Sn Sn Au Au Sn Sn Au Au Sn Sn Au Au Sn Sn Au Au Sn Sn Au Au Sn Pt Si Pt Pt Si Pt Pt Si Pt Pt Si Pt Pt Si Pt Pt Si Pt Pt Si Pt Pt Si Pt Pt Si Pt Pt Si Pt Pt Si Pt Pt Si Pt Pt Si Pt Pt Si Pt Pt Si Pt Pt Si Pt Pt Si Pt Pt Si Pt Pt Si Pt Pt Si Pt Pt Si Pt Pt Si Pt Pt Si Pt Pt Si Pt Pt Si Pt Pt Si Pt Pt Si Pt Pt Si Pt", "substrate_atoms": 64, "positions_from_the_learned_potential_A": [[-4.31, 6.98, 6.96], [-2.15, 5.58, 8.11], [-2.15, 8.39, 8.1], [0.02, 9.77, 9.21], [-2.17, 6.98, 10.6], [-4.33, 5.59, 11.75], [-4.33, 8.38, 11.75], [-2.17, 9.77, 13.01], [-4.33, 6.98, 14.26], [-2.1, 5.58, 15.51], [-2.18, 8.4, 15.42], [0.03, 9.88, 16.69], [-2.46, 7.1, 17.87], [-4.03, 5.42, 19.38], [-4.57, 8.17, 19.63], [-2.1, 9.72, 19.8], [-4.31, 12.57, 6.96], [-2.15, 11.16, 8.11], [-6.48, 8.39, 8.1], [-4.32, 9.77, 9.21], [-2.17, 12.57, 10.6], [-4.33, 11.17, 11.75], [-4.33, 13.96, 11.75], [-6.5, 9.77, 13.01], [-4.33, 12.57, 14.26], [-2.16, 11.19, 15.51], [-2.18, 13.97, 15.57], [-4.34, 9.75, 16.73], [-2.17, 12.52, 18.09], [-4.37, 11.19, 19.07], [-4.55, 13.65, 20.19], [-6.62, 9.96, 20.2], [0.02, 1.4, 6.96], [-6.48, 11.16, 8.11], [-6.48, 13.97, 8.1], [-4.32, 15.36, 9.21], [-6.5, 12.57, 10.6], [-8.67, 11.17, 11.75], [0.0, 2.79, 11.75], [2.17, 4.19, 13.01], [0.0, 1.4, 14.26], [-6.56, 11.17, 15.52], [-6.5, 13.93, 15.52], [-4.37, 15.32, 16.76], [-6.56, 12.64, 18.08], [4.01, 5.27, 19.23], [-0.02, 2.77, 19.19], [1.42, 4.86, 20.34], [0.02, 6.98, 6.96], [2.18, 5.58, 8.11], [-2.15, 2.8, 8.1], [0.02, 4.19, 9.21], [2.17, 6.98, 10.6], [0.0, 5.59, 11.75], [0.0, 8.38, 11.75], [-2.17, 4.19, 13.01], [0.0, 6.98, 14.26], [2.15, 5.54, 15.44], [-2.14, 2.78, 15.41], [-0.0, 4.14, 16.8], [2.26, 6.92, 17.85], [-1.4, 6.29, 20.3], [-0.05, 8.07, 18.75], [-2.39, 3.27, 20.51], [1.54, 5.0, 33.36], [-6.31, 14.03, 32.84], [-4.85, 15.91, 31.88], [-6.29, 14.06, 30.29], [-4.86, 15.9, 29.46], [1.52, 4.97, 28.64], [-4.94, 15.8, 26.99], [1.44, 4.86, 26.17], [-6.42, 13.88, 25.32], [1.42, 4.82, 23.72], [-0.87, 5.1, 22.86], [-5.0, 15.7, 22.03], [-7.75, 12.18, 33.36], [-6.93, 10.04, 32.84], [-5.47, 11.92, 31.88], [-6.91, 10.07, 30.29], [-5.48, 11.91, 29.46], [-7.77, 12.15, 28.64], [-5.56, 11.81, 26.99], [-7.85, 12.06, 26.17], [-7.05, 9.9, 25.37], [-7.86, 12.02, 23.69], [2.9, 6.66, 22.83], [-5.57, 11.75, 22.03], [-4.03, 13.78, 33.36], [-3.22, 11.63, 32.84], [-6.09, 7.93, 31.88], [-3.2, 11.66, 30.29], [-6.1, 7.92, 29.46], [-4.05, 13.75, 28.64], [-1.85, 13.4, 26.99], [-4.14, 13.65, 26.17], [-3.32, 11.51, 25.34], [-4.15, 13.62, 23.71], [-6.42, 13.86, 22.77], [-1.93, 13.38, 21.99], [-4.65, 9.79, 33.36], [-3.84, 7.64, 32.84], [-2.38, 9.53, 31.88], [-3.82, 7.67, 30.29], [-2.39, 9.51, 29.46], [-4.67, 9.76, 28.64], [-2.46, 9.41, 26.99], [-4.75, 9.66, 26.18], [-3.94, 7.52, 25.33], [-4.8, 9.65, 23.77], [-7.04, 9.89, 22.94], [-2.55, 9.36, 22.28], [-0.94, 11.38, 33.36], [-0.12, 9.24, 32.84], [-3.0, 5.54, 31.88], [-0.1, 9.27, 30.29], [-3.01, 5.52, 29.46], [-0.96, 11.35, 28.64], [-3.08, 5.42, 26.99], [-1.03, 11.27, 26.16], [-0.24, 9.11, 25.34], [-1.06, 11.29, 23.72], [-3.33, 11.52, 22.8], [-3.17, 5.34, 22.16], [-1.56, 7.39, 33.36], [-0.74, 5.25, 32.84], [0.72, 7.13, 31.88], [-0.72, 5.28, 30.29], [0.71, 7.12, 29.46], [-1.58, 7.36, 28.64], [0.63, 7.02, 26.99], [-1.65, 7.26, 26.17], [-0.85, 5.09, 25.34], [-1.68, 7.2, 23.74], [-4.01, 7.52, 22.76], [0.62, 6.96, 22.06], [-2.18, 3.4, 33.36], [2.97, 6.85, 32.84], [0.1, 3.14, 31.88], [3.0, 6.88, 30.29], [0.09, 3.13, 29.46], [-2.2, 3.38, 28.64], [0.01, 3.03, 26.99], [-2.28, 3.27, 26.17], [2.87, 6.69, 25.34], [-2.32, 3.2, 23.74], [-0.28, 9.1, 22.86], [-0.04, 2.98, 22.08]], "relaxed_positions_A": [[-4.31, 6.98, 6.96], [-2.15, 5.58, 8.11], [-2.15, 8.39, 8.1], [0.02, 9.77, 9.21], [-2.17, 6.98, 10.6], [-4.33, 5.59, 11.75], [-4.33, 8.38, 11.75], [-2.17, 9.77, 13.01], [-4.33, 6.98, 14.26], [-2.1, 5.59, 15.5], [-2.17, 8.41, 15.46], [0.04, 9.88, 16.68], [-2.5, 7.05, 17.89], [-4.06, 5.35, 19.36], [-4.63, 8.09, 19.58], [-2.17, 9.73, 19.81], [-4.31, 12.57, 6.96], [-2.15, 11.16, 8.11], [-6.48, 8.39, 8.1], [-4.32, 9.77, 9.21], [-2.17, 12.57, 10.6], [-4.33, 11.17, 11.75], [-4.33, 13.96, 11.75], [-6.5, 9.77, 13.01], [-4.33, 12.57, 14.26], [-2.17, 11.2, 15.54], [-2.19, 13.97, 15.5], [-4.37, 9.74, 16.7], [-2.31, 12.64, 18.06], [-4.41, 11.15, 19.01], [-4.49, 13.63, 20.14], [-6.62, 9.96, 20.21], [0.02, 1.4, 6.96], [-6.48, 11.16, 8.11], [-6.48, 13.97, 8.1], [-4.32, 15.36, 9.21], [-6.5, 12.57, 10.6], [-8.67, 11.17, 11.75], [0.0, 2.79, 11.75], [2.17, 4.19, 13.01], [0.0, 1.4, 14.26], [-6.58, 11.17, 15.54], [-6.52, 13.94, 15.5], [-4.38, 15.32, 16.78], [-6.55, 12.68, 18.07], [4.02, 5.3, 19.23], [-0.08, 2.72, 19.16], [1.41, 4.8, 20.32], [0.02, 6.98, 6.96], [2.18, 5.58, 8.11], [-2.15, 2.8, 8.1], [0.02, 4.19, 9.21], [2.17, 6.98, 10.6], [0.0, 5.59, 11.75], [0.0, 8.38, 11.75], [-2.17, 4.19, 13.01], [0.0, 6.98, 14.26], [2.18, 5.55, 15.41], [-2.11, 2.8, 15.45], [0.01, 4.19, 16.83], [2.18, 6.87, 17.84], [-1.34, 6.16, 20.26], [-0.12, 8.08, 18.74], [-2.41, 3.25, 20.51], [1.58, 5.03, 33.39], [-6.27, 14.05, 32.87], [-4.81, 15.94, 31.91], [-6.25, 14.08, 30.33], [-4.82, 15.92, 29.49], [1.56, 5.0, 28.67], [-4.9, 15.82, 27.02], [1.48, 4.88, 26.19], [-6.39, 13.89, 25.34], [1.44, 4.81, 23.73], [-0.87, 5.06, 22.89], [-5.01, 15.68, 22.0], [-7.7, 12.21, 33.39], [-6.89, 10.06, 32.87], [-5.43, 11.95, 31.91], [-6.87, 10.09, 30.33], [-5.44, 11.93, 29.49], [-7.72, 12.18, 28.67], [-5.52, 11.83, 27.02], [-7.81, 12.08, 26.18], [-7.01, 9.92, 25.4], [-7.86, 12.01, 23.7], [2.89, 6.63, 22.84], [-5.58, 11.76, 22.03], [-3.99, 13.8, 33.39], [-3.17, 11.66, 32.87], [-6.05, 7.96, 31.91], [-3.15, 11.69, 30.33], [-6.06, 7.94, 29.49], [-4.01, 13.77, 28.67], [-1.8, 13.43, 27.02], [-4.11, 13.67, 26.19], [-3.28, 11.54, 25.35], [-4.15, 13.62, 23.71], [-6.43, 13.85, 22.8], [-1.93, 13.4, 22.0], [-4.61, 9.81, 33.39], [-3.79, 7.67, 32.87], [-2.33, 9.55, 31.91], [-3.77, 7.7, 30.33], [-2.34, 9.54, 29.49], [-4.63, 9.79, 28.67], [-2.42, 9.44, 27.02], [-4.71, 9.69, 26.2], [-3.9, 7.54, 25.34], [-4.78, 9.67, 23.77], [-7.03, 9.9, 22.97], [-2.51, 9.36, 22.31], [-0.89, 11.41, 33.39], [-0.08, 9.27, 32.87], [-2.95, 5.56, 31.91], [-0.06, 9.3, 30.33], [-2.96, 5.55, 29.49], [-0.91, 11.38, 28.67], [-3.04, 5.45, 27.02], [-1.0, 11.29, 26.18], [-0.2, 9.14, 25.36], [-1.04, 11.31, 23.72], [-3.32, 11.52, 22.8], [-3.16, 5.34, 22.15], [-1.51, 7.42, 33.39], [-0.7, 5.28, 32.87], [0.76, 7.16, 31.91], [-0.68, 5.31, 30.33], [0.75, 7.14, 29.49], [-1.53, 7.39, 28.67], [0.68, 7.05, 27.02], [-1.61, 7.27, 26.18], [-0.81, 5.1, 25.36], [-1.66, 7.2, 23.74], [-4.0, 7.53, 22.76], [0.62, 6.93, 22.05], [-2.13, 3.43, 33.39], [3.02, 6.87, 32.87], [0.14, 3.17, 31.91], [3.04, 6.9, 30.33], [0.13, 3.16, 29.49], [-2.15, 3.4, 28.67], [0.06, 3.06, 27.02], [-2.24, 3.29, 26.19], [2.91, 6.7, 25.36], [-2.3, 3.18, 23.75], [-0.24, 9.09, 22.89], [-0.05, 2.95, 22.07]], "largest_force_eV_per_A": 0.021}, "notes_on_the_results": {"warnings": ["The joined cell has rearranged, moving an atom of Au in AuSn by 1.8 Å, and another search could end elsewhere."]}, "run_times": ["structure search with the learned potential PET-MAD and D3 (148 atoms): 249 s on 16 vCPUs (AMD EPYC).", "r²SCAN+rVV10 relaxation of a slab in our DFT code, 3 runs (64 to 148 atoms): 126 to 432 s each on 16 vCPUs (Intel Xeon).", "r²SCAN+rVV10 single point of a slab in our DFT code, 3 runs (64 to 148 atoms): 94 to 519 s each on 16 vCPUs (Intel Xeon)."]}